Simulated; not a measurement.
{"property": "binding energies and charge levels of a defect pair", "host": "wurtzite GaN", "formula": "GaN", "space_group": "P6_3mc", "defect": "F on a site of N next to a vacancy of Ga", "symbol": "F_N–v_Ga", "method": "The defects' values and the gaps are calculated by DFT, and not measured. The main ones are the hybrid HSE06's, with r²SCAN's beside them where those were obtained. The program is the DFT code (and for some runs version 0.2.0), a plane-wave PAW code, at 420 eV, with one mean-value k-point in each supercell. In every functional the cell is held at r²SCAN's lattice, and the host's sites and the distances between them are r²SCAN's. At each charge r²SCAN relaxed many starts in the small cell (sites, bonds made or broken, spins and random moves), and the best of those in the main cell. HSE06 then relaxed the best few at the charges that might be stable, with further starts where a carrier might settle on one atom. Charged cells have Kumagai and Oba's correction (Phys. Rev. B 89, 195205), by our own code, with the static permittivity. Band edges are the perfect crystal's in the same functional, a hybrid's from a coarse mesh plus r²SCAN's change to a fine one, and they aren't shifted to the measured gap. As a check of the size, r²SCAN's lowest structures were relaxed again in the large cell. There is no spin–orbit coupling, dispersion term or vibrational energy. Each run's spin is collinear and fixed. Open shells with no net spin were tried only on dangling bonds in a covalent crystal, or where some moments had turned over by themselves. Holes on separate anions were mostly tried only with parallel spins, so their net spin is undecided.", "known_error": "Against 60 measured levels of pairs, most of them in Si and none a deep one in an oxide, this method's HSE06 missed by 0.09 eV on average and by at most 0.42, so close levels or spins may be in the wrong order, and 14 of the 60 came out metastable or at or beyond a band's edge. Against 18 measured binding energies HSE06 missed by 0.21 eV on average and by at most 0.74, nearly always binding too strongly. Other functionals' values weren't checked against measurements. Levels in wide-gap oxides and nitrides are probably less sure, since they move with the share of exact exchange. The large cell moved about 95% of r²SCAN's levels and bindings by 0.09 eV or less, though it tends to move a layered host's further. Searching 61 defects again, with three times the random moves, found a lower state in HSE06 for 5 of them, by 0.2 to 0.5 eV, and at 7 of 183 stable charges.", "definitions": "The two parts are nearest neighbours of their kinds of site, and an interstitial lies beside its partner or on an atom beside it. A binding energy is the separate parts' energy less the pair's, so it's positive where they attract. At a fixed charge the parts share it in the cheapest way that their counted states allow, which may leave a hole (h⁺) or an electron (e⁻) to the crystal. At a given Fermi level each has its own stable charge, and electrons come and go at that level. A neutral defect is the lowest of its neutral state and its charged ones with their carriers given to the crystal, at the band's edge or self-trapped. Each charge has the lowest sites, shape and spin that were found for it, so a level may join states on unlike sites. Levels are thermodynamic. Stable charges, structures and unlabelled values are HSE06's. A level at or just beyond an edge is of a localised state, and may lie inside the real gap, above all where HSE06's is too narrow. Another functional's values are for the same charges, from its own valence band, and may lie outside its own gap. They're left out where no such state was obtained in it, or its lowest isn't counted. A state isn't counted if a carrier has over 30% of its weight spread on the far half of the atoms, so shallow, hydrogen-like levels are missing, and such a donor or acceptor shows as charged across the gap. Nor is one in which the host breaks down at an extreme charge, by joining its anions with more holes than the parts bring or by further atoms leaving their sites, though most that have a milder charge's shape do count, as do most pairs with v_O at +2. Such states weren't searched in full. A state's energy is its cell's less the perfect cell's, with its electrons exchanged at the valence band's top and no reservoir for its atoms. Its nearest atoms are in Å from its middle. An atom's moment is the spin in its share of the cell, which can be a neighbour's dangling bond's. A small v is a vacancy.", "notes_with_values_in_HSE06_unless_they_name_another_method": ["Some of these results are doubtful; see the notes after them."], "band_gap_eV": {"HSE06": 3.2, "r2SCAN": 2.35}, "binding_energies": {"at_fixed_charge": [{"reaction": "F_N(+2) + v_Ga(0) → F_N–v_Ga(+2)", "binding_eV": {"HSE06": 1.86, "r2SCAN": 1.64, "r2SCAN_in_the_large_cell": 1.64}}, {"reaction": "F_N(+2) + v_Ga(-1) → F_N–v_Ga(+1)", "binding_eV": {"HSE06": 2.8, "r2SCAN": 2.76, "r2SCAN_in_the_large_cell": 2.76}}, {"reaction": "F_N(+2) + v_Ga(-2) → F_N–v_Ga(0)", "binding_eV": {"HSE06": 3.54, "r2SCAN": 3.47, "r2SCAN_in_the_large_cell": 3.45}}, {"reaction": "F_N(+2) + v_Ga(-3) → F_N–v_Ga(-1)", "binding_eV": {"HSE06": 4.23, "r2SCAN": 4.16, "r2SCAN_in_the_large_cell": 4.12}}], "by_fermi_level_in_HSE06": [{"fermi_level": "the valence band's top", "reaction": "F_N(+2) + v_Ga(+1) + e⁻ → F_N–v_Ga(+2)", "doubt": "Undecided, since in HSE06 it would move by -0.5 eV with the rearranged states that aren't counted.", "binding_eV": {"HSE06": 1.14}}, {"fermi_level": "mid-gap", "reaction": "F_N(+2) + v_Ga(-1) + 2 e⁻ → F_N–v_Ga(-1)", "binding_eV": {"HSE06": 3.38}}, {"fermi_level": "the conduction band's bottom", "reaction": "F_N(0) + v_Ga(-3) → F_N–v_Ga(-1) + 2 e⁻", "binding_eV": {"HSE06": 3.2}}], "between_neutral_defects_in_HSE06": {"binding_eV": {"HSE06": 5.66}, "with_their_carriers_in_the_crystal": []}, "further_apart_in_r2SCAN": {"charge": -1, "about": "Some pairings beyond nearest neighbours, on the nearest pair's kinds of site, each relaxed once at its spin, with no search. A negative energy means that it's bound more strongly.", "pairings": [{"sites_apart_Å": 3.23, "energy_above_the_nearest_pair_eV": {"r2SCAN": 1.68}}, {"sites_apart_Å": 3.73, "energy_above_the_nearest_pair_eV": {"r2SCAN": 2.0}}, {"sites_apart_Å": 3.74, "energy_above_the_nearest_pair_eV": {"r2SCAN": 2.02}}, {"sites_apart_Å": 4.54, "energy_above_the_nearest_pair_eV": {"r2SCAN": 1.94}}, {"sites_apart_Å": 4.54, "energy_above_the_nearest_pair_eV": {"r2SCAN": 1.95}}]}}, "stable_charges_in_HSE06": [2, 1, 0, -1], "charge_transition_levels": [{"transition": "(+2/+1)", "above_valence_band_eV": {"HSE06": 0.48, "r2SCAN": -0.13, "r2SCAN_in_the_large_cell": -0.12}, "below_conduction_band_in_HSE06_eV": 2.72}, {"transition": "(+1/0)", "above_valence_band_eV": {"HSE06": 1.09, "r2SCAN": 0.65, "r2SCAN_in_the_large_cell": 0.66}, "below_conduction_band_in_HSE06_eV": 2.1}, {"transition": "(0/-1)", "above_valence_band_eV": {"HSE06": 1.53, "r2SCAN": 1.05, "r2SCAN_in_the_large_cell": 1.07}, "below_conduction_band_in_HSE06_eV": 1.67}], "parts_alone": {"F_N": {"stable_charges_in_HSE06": [2, 0], "charge_transition_levels": [{"transition": "(+2/0)", "above_valence_band_eV": {"HSE06": 2.68, "r2SCAN": 2.09, "r2SCAN_in_the_large_cell": 2.09}, "below_conduction_band_in_HSE06_eV": 0.51}], "levels_of_metastable_charges_between": [{"transition": "(+2/+1)", "above_valence_band_eV": {"HSE06": 2.89, "r2SCAN": 2.27, "r2SCAN_in_the_large_cell": 2.28}, "below_conduction_band_in_HSE06_eV": 0.31}, {"transition": "(+1/0)", "above_valence_band_eV": {"HSE06": 2.48, "r2SCAN": 1.91, "r2SCAN_in_the_large_cell": 1.91}, "below_conduction_band_in_HSE06_eV": 0.72}]}, "v_Ga": {"stable_charges_in_HSE06": [1, 0, -1, -2, -3], "charge_transition_levels": [{"transition": "(+1/0)", "above_valence_band_eV": {"HSE06": 0.72, "r2SCAN": 0.04, "r2SCAN_in_the_large_cell": 0.04}, "below_conduction_band_in_HSE06_eV": 2.48}, {"transition": "(0/-1)", "above_valence_band_eV": {"HSE06": 1.42, "r2SCAN": 0.98, "r2SCAN_in_the_large_cell": 1.0}, "below_conduction_band_in_HSE06_eV": 1.78}, {"transition": "(-1/-2)", "above_valence_band_eV": {"HSE06": 1.83, "r2SCAN": 1.36, "r2SCAN_in_the_large_cell": 1.35}, "below_conduction_band_in_HSE06_eV": 1.37}, {"transition": "(-2/-3)", "above_valence_band_eV": {"HSE06": 2.22, "r2SCAN": 1.74, "r2SCAN_in_the_large_cell": 1.74}, "below_conduction_band_in_HSE06_eV": 0.98}]}}, "states": [{"method": "HSE06", "charge": 3, "stable_for_fermi_levels_eV": null, "net_spin_μB": 0, "structure": "One F lies on a 4-fold site of N, with 3 Ga at 2.07 to 2.12 Å. A 4-fold site of Ga is empty, 2.19 Å from the F.", "energy_eV": {"HSE06": 3365.752}, "of_which_Kumagai_Oba_correction_eV": 0.761}, {"method": "HSE06", "charge": 2, "stable_for_fermi_levels_eV": [0.0, 0.48], "net_spin_μB": 1, "structure": "One F lies on a 4-fold site of N, with 3 Ga at 2.09 to 2.13 Å. A 4-fold site of Ga is empty, 2.16 Å from the F. Its largest moments, in μB, are 0.87 on N, 0.87 on N and -0.85 on N. With opposed moments it may be a broken-symmetry stand-in, in which case the true spin state and the gaps to other spins may differ.", "energy_eV": {"HSE06": 3363.317}, "of_which_Kumagai_Oba_correction_eV": 0.344, "nearest_atoms": ["F -0.89 -0.51 -0.35", "Ga -0.72 -2.44 0.41", "Ga -2.48 0.60 0.41", "Ga -0.71 -0.41 -2.47", "N 0.89 2.59 -0.36", "N 2.69 -0.53 -0.36", "N 0.89 0.51 2.56"], "next_state_found": {"method": "HSE06", "higher_by_eV": {"HSE06": 0.02}, "net_spin_μB": 3, "structure": "One F lies on a 4-fold site of N, with 3 Ga at 2.09 to 2.13 Å. A 4-fold site of Ga is empty, 2.16 Å from the F. Its largest moments, in μB, are 0.88 on N, 0.88 on N and 0.87 on N."}}, {"method": "HSE06", "charge": 1, "stable_for_fermi_levels_eV": [0.48, 1.09], "net_spin_μB": 2, "structure": "One F lies on a 4-fold site of N, with 3 Ga at 2.08 to 2.10 Å. A 4-fold site of Ga is empty, 2.20 Å from the F. Its largest moments, in μB, are 0.83 on N, 0.83 on N and 0.12 on N.", "energy_eV": {"HSE06": 3363.797}, "of_which_Kumagai_Oba_correction_eV": 0.007, "nearest_atoms": ["F -0.90 -0.52 -0.37", "N 0.91 0.52 2.37", "Ga -0.70 -2.43 0.43", "Ga -2.45 0.61 0.43", "Ga -0.70 -0.41 -2.46", "N 0.90 2.59 -0.35", "N 2.70 -0.51 -0.35"], "next_state_found": {"method": "HSE06", "higher_by_eV": {"HSE06": 0.02}, "net_spin_μB": 0, "structure": "One F lies on a 4-fold site of N, with 3 Ga at 2.08 to 2.11 Å. A 4-fold site of Ga is empty, 2.20 Å from the F. Its largest moments, in μB, are -0.85 on N and 0.85 on N. With opposed moments it may be a broken-symmetry stand-in, in which case the true spin state and the gaps to other spins may differ."}}, {"method": "HSE06", "charge": 0, "stable_for_fermi_levels_eV": [1.09, 1.53], "net_spin_μB": 1, "structure": "One F lies on a 4-fold site of N, with 3 Ga at 2.06 to 2.11 Å. A 4-fold site of Ga is empty, 2.22 Å from the F. Its largest moments, in μB, are 0.84 on N.", "energy_eV": {"HSE06": 3364.891}, "of_which_Kumagai_Oba_correction_eV": 0, "nearest_atoms": ["F 0.90 -0.53 -0.37", "N -0.91 2.47 -0.32", "N -0.91 0.50 2.43", "Ga 0.70 -2.42 0.44", "Ga 2.43 0.63 0.43", "Ga 0.68 -0.38 -2.46", "N -2.71 -0.51 -0.36"], "next_state_found": {"method": "HSE06", "higher_by_eV": {"HSE06": 0.1}, "net_spin_μB": 1, "structure": "One F lies on a 4-fold site of N, with 3 Ga at 2.06 to 2.09 Å. A 4-fold site of Ga is empty, 2.19 Å from the F. Its largest moments, in μB, are 0.84 on N."}}, {"method": "HSE06", "charge": -1, "stable_for_fermi_levels_eV": [1.53, 3.2], "net_spin_μB": 0, "structure": "One F lies on a 4-fold site of N, with 3 Ga at 2.06 to 2.11 Å. A 4-fold site of Ga is empty, 2.23 Å from the F.", "energy_eV": {"HSE06": 3366.418}, "of_which_Kumagai_Oba_correction_eV": 0.316, "nearest_atoms": ["F 0.91 -0.53 -0.37", "Ga 2.42 0.63 0.43", "Ga 0.67 -2.41 0.43", "N -2.63 -0.47 -0.33", "Ga 0.66 -0.38 -2.45", "N -0.90 2.52 -0.33", "N -0.90 0.52 2.48"], "next_state_found": {"method": "HSE06", "higher_by_eV": {"HSE06": 0.1}, "net_spin_μB": 0, "structure": "One F lies on a 4-fold site of N, with 3 Ga at 2.07 to 2.08 Å. A 4-fold site of Ga is empty, 2.21 Å from the F."}}], "search": {"charges_tried": [-3, -2, -1, 0, 1, 2, 3], "r2SCAN_relaxations_in_the_small_cell": 349, "r2SCAN_relaxations_in_the_main_cell": 32, "HSE06_relaxations": 20}, "host_crystal": {"lattice": "relaxed in r²SCAN", "primitive_cell_Å": ["3.1830 0.0000 0.0000", "-1.5915 2.7566 0.0000", "0.0000 0.0000 5.1833"], "atoms_Å": ["Ga 0.0000 1.8377 0.0001", "Ga 1.5915 0.9189 2.5917", "N 0.0000 1.8377 1.9530", "N 1.5915 0.9189 4.5447"], "static_permittivity_in_r2SCAN_xx_yy_zz": [9.6, 9.6, 10.6], "supercells": {"small": {"atoms": 72, "nearest_image_Å": 9.9}, "main": {"atoms": 156, "nearest_image_Å": 12.6, "matrix": [[3, -1, 1], [-2, -3, 2], [1, -2, -2]], "k_point": [0.23, 0.27, 0.25]}, "large": {"atoms": 312, "nearest_image_Å": 16.4}}}, "notes_on_the_results": {"notes_with_values_in_HSE06_unless_they_name_another_method": ["F_N–v_Ga(+2) has another spin within 0.1 eV, so its spin is undecided.", "F_N–v_Ga(+1) has another spin within 0.1 eV, so its spin is undecided.", "v_Ga(+1) has another spin within 0.1 eV, so its spin is undecided.", "v_Ga(0) has another spin within 0.1 eV, so its spin is undecided.", "v_Ga(+2) has a state in which atoms of the host have joined or left their sites to take the further holes, which isn't counted. It would lie under the less positive charges for a Fermi level below 0.34 eV.", "v_Ga(+3) has a state in which atoms of the host have joined or left their sites to take the further holes, which isn't counted. It would lie under the less positive charges for a Fermi level below 0.28 eV."]}, "run_times": ["search of many r²SCAN relaxations, four at a time, in the small cell, 12 runs (71 to 72 atoms): 564 to 2,184 s each on 16 vCPUs (AMD EPYC).", "r²SCAN relaxation, in the main cell, 39 runs: 49 to 196 s each on 8 vCPUs (AMD EPYC).", "HSE06 band edges, in the primitive cell (4 atoms): 11 s on 32 vCPUs (AMD EPYC).", "r²SCAN band edges, in the primitive cell, 2 runs (4 atoms): 6 to 9 s each on 32 vCPUs (AMD EPYC).", "HSE06 relaxation, in the main cell, 21 runs: 6 to 22 s each on one H100.", "r²SCAN relaxation, in the large cell: 58 s on 32 vCPUs (AMD EPYC).", "r²SCAN relaxation, in the large cell, 4 runs: 5 to 11 s each on one H100."]}